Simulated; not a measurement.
{"formula": "La2Au4SnGe3", "space_group": "P-4m2", "property": "electric field gradients and quadrupole couplings", "method": {"name": "r²SCAN", "program": "dft", "known_error": "These runs use's own PAW data, which differ from the ground state's."}, "notes": ["The gradients are for atoms at rest. Vzz is the tensor's principal value of largest size. A coupling is the size of eQVzz/h, for the isotope's tabulated quadrupole moment Q (Stone, IAEA, INDC(NDS)-0833, 2021). A site's number counts its element's sites in the structure's order.", "Spin–orbit coupling is left out, which can move the gradients at and beside Au and Sn. In our tests it moved some heavy elements' by next to nothing, and Bi's in Bi₂Se₃ by over half."], "caution": "Some of these results are doubtful; see the notes after them.", "structure": {"cell": {"a": 4.463, "c": 10.995}, "sites": [["La", "2g", 0, 0.5, 0.2327], ["Au", "1a", 0, 0, 0], ["Au", "1b", 0.5, 0.5, 0], ["Au", "2g", 0, 0.5, 0.6448], ["Sn", "1c", 0.5, 0.5, 0.5], ["Ge", "1d", 0, 0, 0.5], ["Ge", "2g", 0, 0.5, 0.8719]], "relaxed_in": "r²SCAN", "starting_structure": "a calculated one from the Alexandria database"}, "values": {"sites": {"La": {"Vzz_1e21_V_per_m2": 4.35, "asymmetry": 0.25, "isotope": "139La", "quadrupole_coupling_size_MHz": 21.7, "highest_NQR_line_MHz": 4.62}, "Au1": {"Vzz_1e21_V_per_m2": -13.8, "asymmetry": 0.0, "Vzz_axis": "along c", "isotope": "197Au", "quadrupole_coupling_size_MHz": 182, "highest_NQR_line_MHz": 91.2}, "Au2": {"Vzz_1e21_V_per_m2": -13.2, "asymmetry": 0.0, "Vzz_axis": "along c", "isotope": "197Au", "quadrupole_coupling_size_MHz": 175, "highest_NQR_line_MHz": 87.5}, "Au3": {"Vzz_1e21_V_per_m2": -9.07, "asymmetry": 0.76, "Vzz_axis": "along c (towards a neighbouring Ge)", "isotope": "197Au", "quadrupole_coupling_size_MHz": 120, "highest_NQR_line_MHz": 65.5}, "Sn": {"Vzz_1e21_V_per_m2": -14.5, "asymmetry": 0.0}, "Ge1": {"Vzz_1e21_V_per_m2": -8.78, "asymmetry": 0.0, "isotope": "73Ge", "quadrupole_coupling_size_MHz": 41.6, "highest_NQR_line_MHz": 6.94}, "Ge2": {"Vzz_1e21_V_per_m2": 0.94, "asymmetry": 0.14, "isotope": "73Ge", "quadrupole_coupling_size_MHz": 4.46, "highest_NQR_line_MHz": 0.741}}}, "ground_state": {"method": "r²SCAN", "program": "dft", "energy_above_hull_meV_per_atom": 7, "magnetic_order": "none"}, "notes_on_the_results": {"notes": ["By Löwdin's projections in the DFT code, Au1's d orbitals hold 9.59 electrons, and dxy + dx²−y² − (dxz + dyz)/2 − dz² is +0.04, with z along the axis of Vzz; Au2's d orbitals hold 9.59 electrons, and dxy + dx²−y² − (dxz + dyz)/2 − dz² is +0.04, with z along the axis of Vzz; Au3's d orbitals hold 9.56 electrons, and dxy + dx²−y² − (dxz + dyz)/2 − dz² is +0.03, with z along the axis of Vzz. These counts move charge from anions to cations, so they compare only between sites with like neighbours, and to about 0.03 electron. A positive imbalance makes Vzz more positive, but uneven p orbitals, which aren't counted, often outweigh it.", "The gradient at Au1, Au2 and Au3 is less sure than the known error says. Those of linear gold(I) were 11 to 38% too small, and those of square-planar gold(III) up to 1.9 mm/s off, most of all where the measured one is near zero.", "At La, Sn, Ge1 and Ge2, a coarser mesh of k-points may change the gradient by up to a quarter, or by 0.04 × 10²¹ V/m² where it is small."]}, "run_times": {"this_property": ["r²SCAN single point with electric field gradients (10 atoms, 1,800 k-points): 3.5 min on 4 vCPUs (Intel Xeon).", "r²SCAN single point with electric field gradients on a coarser k-mesh as a check (10 atoms, 784 k-points): 52 s on 4 vCPUs (Intel Xeon).", "r²SCAN single point (10 atoms, 384 k-points): 46 s on 4 vCPUs (AMD EPYC).", "Together these used 20 vCPU-minutes."]}}